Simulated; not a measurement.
{"formula": "ZrTaCu", "space_group": "P4/nmm", "property": "relaxed structure and formation energy", "method": {"name": "r²SCAN", "program": "dft", "known_error": "On alloys and other crystals with few anions or none in our tests, it missed measured formation enthalpies by 0.05 eV per atom and volumes by 1.5% on average. Its competing phases and elements may have used any of our builds. Put on one zero, their energies agreed within 0.13 meV per atom in nine of ten, but about one magnetic run in fifty ended in another state."}, "notes": ["A learned potential took the relaxation's first steps, and DFT finished it. No distortion of lower symmetry was looked for, except any that an order of spins or orbitals brings, so the crystal may be unstable against one.", "The values with spin–orbit coupling rest on a further run, with no atom moved. All the others leave it out.", "The hull is built from a list of measured and predicted phases of these elements, in the same method. Most of those were relaxed by a learned potential and then loosely by DFT, which in a few left the potential's cell as it was.", "In our tests the cohesive energies of 22 transition metals missed by 0.4 eV per atom on average, and a compound carries its elements' errors in proportion.", "The states at the Fermi level are averaged over about 0.1 eV.", "The formation energy is relative to ω-Zr (lower in r²SCAN than its usual form), bcc Ta and fcc Cu.", "Our list of phases has no other structure of this formula, so none was compared."], "structure": {"origin_choice": 2, "cell": {"a": 3.347, "c": 9.372}, "sites": [["Zr", "2c", 0.25, 0.25, 0.2267], ["Ta", "2c", 0.25, 0.25, 0.58], ["Cu", "2c", 0.25, 0.25, 0.9335]], "relaxed_in": "r²SCAN", "before_relaxation": {"source": "a guess, made by putting other elements into a known structure and scaling its cell", "space_group": "P4/nmm", "origin_choice": 2, "cell": {"a": 3.355, "c": 9.435}, "sites": [["Zr", "2c", 0.25, 0.25, 0.2288], ["Ta", "2c", 0.25, 0.25, 0.5804], ["Cu", "2c", 0.25, 0.25, 0.9335]]}}, "values": {"formation_energy_eV_per_atom": -0.047, "energy_above_hull_meV_per_atom": 65, "cohesive_energy_eV_per_atom": 5.89, "band_gap_eV": 0.0, "states_at_fermi_level_per_eV_per_atom": 0.86, "unenhanced_sommerfeld_coefficient_mJ_per_K2_per_mol_of_atoms": 2.04, "density_g_per_cm3": 10.62, "volume_Å3_per_atom": 17.5, "magnetic_order": "none", "formation_energy_with_spin_orbit_eV_per_atom": -0.047, "band_gap_with_spin_orbit_eV": 0.0, "states_at_fermi_level_with_spin_orbit_per_eV_per_atom": 0.89, "dimensions_of_bonding": 3, "is_polar": false, "nearest_neighbours_Å": {"Cu–Cu": 2.68, "Zr–Cu": 2.75, "Ta–Ta": 2.8}, "neighbours": {"Zr": "5 Cu (1 at 2.75 and 4 at 2.80 Å), 5 Ta (4 at 2.98 and 1 at 3.31 Å) and 4 Zr at 3.35 Å", "Ta": "8 Ta (4 at 2.80 and 4 at 3.35 Å), 5 Zr (4 at 2.98 and 1 at 3.31 Å) and 1 Cu at 3.31 Å", "Cu": "4 Cu at 2.68 Å, 5 Zr (1 at 2.75 and 4 at 2.80 Å) and 1 Ta at 3.31 Å"}, "lowest_mixture_of_other_formulas": [{"formula": "Zr7Cu10", "space_group": "Cmce", "share_of_atoms": 0.436, "formation_energy_eV_per_atom": -0.183, "structure_is_from": "the Materials Project"}, {"formula": "Ta", "space_group": "P-42_1m", "share_of_atoms": 0.333, "formation_energy_eV_per_atom": -0.01, "lies_below_the_elements_reference": true, "structure_is_from": "the Materials Project"}, {"formula": "Zr2Cu", "space_group": "I4/mmm", "share_of_atoms": 0.231, "formation_energy_eV_per_atom": -0.128, "structure_is_from": "the Materials Project"}], "energy_above_that_mixture_meV_per_atom": 65}, "notes_on_the_results": {"notes": ["No lower state came from starting with parallel or opposed spins."]}, "run_times": {"relaxation_and_ground_state": ["The learned potential PET-MAD, first guess at the structure, which DFT may not use (6 atoms): 12 s on 4 vCPUs (AMD EPYC).", "r²SCAN single point, 15 runs: from 6 s (6 atoms, 288 k-points, spin-polarised, light settings) to 33 s (12 atoms, 144 k-points, spin-polarised, light settings) on 4 vCPUs (AMD EPYC), summing to 3.8 min.", "r²SCAN single point (12 atoms, 144 k-points, spin-polarised, light settings): 13 s on 16 vCPUs (AMD EPYC).", "r²SCAN relaxation (6 atoms, 384 k-points, 6 steps): 18 s on 4 vCPUs (AMD EPYC).", "r²SCAN relaxation (6 atoms, 864 k-points, 4 steps): 10 s on 16 vCPUs (AMD EPYC).", "r²SCAN single point with band energies (6 atoms, 432 k-points, bands at 205 k-points): 17 s on 4 vCPUs (AMD EPYC).", "r²SCAN single point with density of states (6 atoms, 243 k-points, 1,944-point k-mesh for the density of states): 9 s on 4 vCPUs (AMD EPYC).", "r²SCAN+SOC single point with density of states (6 atoms, 243 k-points, 1,944-point k-mesh for the density of states): 15 s on 16 vCPUs (AMD EPYC).", "Together these used 29 vCPU-minutes."]}}